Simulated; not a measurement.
{"formula": "Rb4AgF5", "space_group": "I4", "property": "orbital make-up of the electronic states", "method": {"name": "r²SCAN, with Löwdin's projections of the states", "program": "our DFT code", "known_error": "In our tests on 61 crystals, our DFT code and VASP agreed within 0.05 eV on a centre and 1 point on a share nine times in ten, but another choice of orbitals often changes a share by 10 to 60% of itself, and typically moves a centre by 0.1 eV, or by 0.3 for an early metal's d and 0.7 for a metal's p."}, "notes": ["Our DFT code projects the states on free atoms' orbitals, made orthogonal by Löwdin's method, and our own script averages over energy, so counts and shares are approximate.", "A shell's centre is the mean energy of the middle 80% of its filled states, over all its element's atoms, and its marks are the means around their 10% and 90% points. Its count includes its share of the bonds, so a formally empty shell has one too.", "What a shell has below the lowest energy that is counted, as in the 2s bands of N, O and F, is left out, so its count can be short.", "Energies are from the valence-band top, and states are counted down to −12 eV, or −17 for Rb 4p. A shell may have gaps between its marks, so its centre is a mean and needn't be a level. Weight in a distant band can pull a mark far out, and the centre too.", "The shares of the highest filled and the lowest empty state are means over any states that are degenerate with them. Those within 0.3 eV can differ, since a flatter band nearby can outweigh that state.", "These states are calculated without spin–orbit coupling, which would split Rb 4p.", "The remaining notes are on the crystal's structure and ground state.", "r²SCAN puts Cu's and Ag's filled d levels too high, so such a compound's gap is typically 1 to 2 eV too narrow, and can close."], "caution": "Some of these results are doubtful; see the notes after them.", "structure": {"cell": {"a": 8.616, "c": 5.577}, "sites": [["Rb", "8c", 0.0975, 0.2957, 0], ["Ag", "2a", 0, 0, 0.4803], ["F", "2a", 0, 0, 0.0378], ["F", "8c", 0.0898, 0.2757, 0.5022]], "relaxed_in": "r²SCAN", "starting_structure": "a calculated one from the Alexandria database"}, "values": {"filled_shells": {"Rb 4p": {"electrons_per_atom": 6.0, "centre_eV": -9.14, "lower_mark_eV": -9.5, "upper_mark_eV": -8.9}, "Ag 4d": {"electrons_per_atom": 10.0, "centre_eV": -0.94, "lower_mark_eV": -2.7, "upper_mark_eV": 0.0}, "F 2p": {"electrons_per_atom": 5.8, "centre_eV": -2.41, "lower_mark_eV": -3.0, "upper_mark_eV": -1.7}}, "shares_within_0.3_eV_of_the_valence_band_top_percent": {"Ag 4d": 71, "F 2p": 28, "the rest": 1}, "shares_within_0.3_eV_of_the_conduction_band_bottom_percent": {"F 2p": 5, "the rest": 94}, "shares_of_the_highest_filled_state_percent": {"Ag 4d": 71, "F 2p": 28, "the rest": 1}, "shares_of_the_lowest_empty_state_percent": {"F 2p": 4, "the rest": 96}}, "ground_state": {"method": "r²SCAN", "program": "our DFT code", "energy_above_hull_meV_per_atom": 32, "magnetic_order": "none"}, "notes_on_the_results": {"notes": ["The highest energy at which Rb 4p holds most of the states is −8.77 eV, and the next band begins 5.50 eV above that.", "The rest of the states lies in shells that aren't named, such as most elements' outer s, or in no orbital, as between the atoms. At the conduction-band bottom it is so large that the named shells are a poor description. Most metals' empty p shells aren't projected on, so their neighbours' counts and shares take in part of that weight."]}, "run_times": {"this_property": ["Our DFT code, r²SCAN single point with density of states (10 atoms, 6×6×6 k-mesh, 12×12×12 k-mesh for the density of states): 40 s on 16 vCPUs (Intel Xeon)."]}}